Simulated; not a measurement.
{"formula": "NiCu3Au4", "space_group": "Pmmm", "property": "Bader charges", "method": {"name": "r²SCAN, with Bader's analysis of the density", "program": "our DFT code", "known_error": "In our tests on over 100 crystals, our DFT code's and VASP's mean charges of an element differed by 0.01 e in the median, and by about 0.3 e at most, in perchlorates, where our DFT code's match a calculation with all the electrons."}, "notes": ["A Bader charge is not an oxidation state: in a salt it's usually smaller, and in an alloy it also counts how the atoms share the space.", "Our own script averages the atoms' charges, and gives any maximum of the density on a bond between two like atoms of a non-metal or metalloid to those atoms.", "Electrons between the atoms, as in an electride, count as an atom's unless the density has a maximum there.", "The values leave out spin–orbit coupling."], "structure": {"cell": {"a": 3.405, "b": 4.105, "c": 8.214}, "sites": [["Ni", "1a", 0, 0, 0], ["Cu", "1c", 0, 0, 0.5], ["Cu", "2r", 0, 0.5, 0.247], ["Au", "1f", 0.5, 0.5, 0], ["Au", "1h", 0.5, 0.5, 0.5], ["Au", "2s", 0.5, 0, 0.2481]], "relaxed_in": "r²SCAN", "starting_structure": "a calculated one from the Alexandria database"}, "values": {"mean_charges_e": {"Ni": 0.3, "Cu": 0.38, "Au": -0.36}, "mean_basin_volumes_Å3": {"Ni": 10.9, "Cu": 10.8, "Au": 17.9}}, "ground_state": {"method": "r²SCAN", "program": "our DFT code", "energy_above_hull_meV_per_atom": 36, "magnetic_order": "none"}, "run_times": {"this_property": ["Our DFT code, r²SCAN single point with Bader charges (8 atoms, 770 k-points): 47 s on 4 vCPUs (AMD EPYC)."]}}